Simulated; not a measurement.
{"material": "amorphous SiO₂/largely crystalline HfO₂ with an oxide layer of 50% Dy and 50% Gd, at 3.6×10¹⁴ cations/cm²", "family": "thinner and thicker dipole layers between amorphous silica and largely crystalline hafnia", "design": {"dopant": "Dy", "codopant": "Gd", "share": 50, "cations": 4}, "added_cations_1e14_per_cm2": {"Dy": 1.81, "Gd": 1.81}, "method": "Learned potentials made this structure. NEP89 quenched the two films, and PET-MAD relaxed them, and then, with every mass set to 25 u, melted the middle of the stack at 5000 K, held it at 3200 K for 4.5 ps, cooled it to 1400 K in 9 ps and then to 100 K, and relaxed it. r²SCAN in VASP at 420 eV (PAW, Γ point, dipole correction) then relaxed it for up to 12 steps, towards 0.12 eV/Å. Atoms tagged 0 stayed where the potentials put them, and those tagged 2 moved as one body. A threshold shift is the vacuum step of a blank, which is the same stack with a layer of HfO₂, less this stack's. The learned potential is poor for open 4f shells, so it melted Y in place of Dy, and only the DFT relaxation tells the two apart. There Dy is trivalent, with its 4f electrons held in the core, so their levels are left out of the gap. The learned potential is poor for open 4f shells, so it melted Y in place of Gd, and only the DFT relaxation tells the two apart. There Gd is trivalent, with its 4f electrons held in the core, so their levels are left out of the gap. Our DFT code has no PAW file of Eu, Gd or Yb with 4f in the core, so VASP calculated these cells. The undoped ones are our DFT code's. The blank's layer has as many cations as this one. What HSE06 adds to the blank is taken from a blank with eight. No cell was tested for whether bonds still join the silica to the hafnia.", "check_against_measurements": "At this dose the method failed its check. With La, Al and Y, mean shifts from the blank were 0.165 V off, where predicting no shift gives 0.166, though the three came out in the measured order. From the stack with no layer, which wasn't the check's zero, they were 0.05 V off. The measured values were interpolated or scaled from other doses, and the other elements and quantities are unchecked at this one. Measured with Dy alone, in other stacks: about −0.25 V from a 1 nm cap, of which an unknown share reached the interface (Van Elshocht et al., Journal of Vacuum Science and Technology B 27, 209, 2009). Measured with Gd alone, in other stacks: about −0.35 V from a cap of unknown dose, though +0.11 V without the gate's silicon overlayer (Caraveo-Frescas et al., Applied Physics Letters, 2012).", "limits": "There is no silicon channel, gate metal or fixed charge, and the layer was put at the interface by hand. The potentials have no explicit long-range electrostatics. PET-MAD's energies favour large dipoles more than r²SCAN's do, so it probably exaggerates differences between layers. The slab's free faces can set its gap. The melt's height is fixed by an assumed volume for each oxide, which the added thickness mostly repeats.", "note": "This is one small glass. Its step scatters from glass to glass by 0.6 to 1.2 V, depending on the layer, so only the mean of many is a prediction. A state's shares are of its weight inside VASP's PAW spheres, and another division would give other shares.", "caution": "Some of these results are doubtful; see the notes after them.", "zero_of_the_shifts": "The blank only adds HfO₂ to HfO₂, which should shift nothing, yet its vacuum step lies 0.21 ± 0.05 V from that of the stack with no layer, for an unknown cause. So the zero of these shifts is unsure by about that much, and those from the blank were mostly more negative than the measured ones.", "threshold_shift_of_all_cells_V": {"mean": -0.305, "standard_error": 0.072, "cells": 127, "mean_from_the_stack_with_no_layer": -0.09}, "r2SCAN": {"vacuum_step_hafnia_less_silica_eV": -1.676, "slab_gap_eV": 3.918, "highest_filled_state_shares": {"O": 0.93, "Si": 0.0, "Hf": 0.05, "Dy": 0.0, "Gd": 0.02}, "lowest_empty_state_shares": {"O": 0.18, "Si": 0.0, "Hf": 0.82, "Dy": 0.0, "Gd": 0.0}, "threshold_shift_V": 1.013, "largest_force_left_eV_per_angstrom": 0.096, "dopants": {"Dy": {"effective_coordination_number": 5.43, "oxygen_bond_angstrom": 2.257, "share_of_its_oxygens_on_Si": 0.33, "share_of_its_oxygens_on_Hf": 0.83}, "Gd": {"effective_coordination_number": 5.22, "oxygen_bond_angstrom": 2.255, "share_of_its_oxygens_on_Si": 0.3, "share_of_its_oxygens_on_Hf": 0.9}}, "Si_O_Si_bridges": 42, "oxygens_on_one_Si": 12, "O_O_bonds": 0}, "structure_from_the_learned_potentials": {"cell_angstrom": [10.5, 10.5, 28.0], "elements": "O Si Si O Si Si O O O O O O O O Si Si O Si O O Si O Si O O O O O O O O O Si Si Si Si O Si O O O O O O O O O Si Si Si O O Si O Si Si Si O O Si O Si O O O O O O O O Si O O O O Hf O Hf Hf O O Hf O O Hf O O O O O O O O O Hf O O O O Hf Hf O Hf Hf Hf O O Hf O Hf O O Hf Hf Hf O Hf O Hf Hf O Hf O O O O O O O O O O O O Hf O O Hf O O Hf Hf O O Dy O O O Dy Gd O O O Gd", "tags": "0011110101001001111010101000011110000011100111111000010001011110000010012121122121112112222211121212122112222122222112121111111221211112222112121111111111", "positions_angstrom": [[3.792, 8.636, 7.785], [7.759, 6.128, 6.052], [9.81, 1.221, 9.602], [4.74, 9.608, 12.405], [0.146, 8.684, 9.156], [1.424, 3.034, 10.905], [2.529, 9.743, 5.856], [4.253, 5.203, 10.054], [0.84, 8.974, 7.659], [9.607, 7.352, 9.171], [9.82, 1.981, 8.187], [0.315, 0.647, 6.167], [0.558, 1.73, 10.46], [5.934, 2.507, 5.761], [5.158, 8.145, 8.526], [5.008, 9.055, 13.891], [7.521, 3.686, 11.895], [3.165, 1.225, 9.228], [4.406, 5.108, 14.863], [5.305, 6.587, 8.144], [0.49, 3.912, 13.638], [7.894, 6.068, 7.663], [4.455, 5.359, 11.677], [7.062, 10.428, 5.716], [8.559, 1.942, 10.34], [6.581, 5.103, 5.604], [7.075, 1.338, 7.913], [5.059, 8.904, 5.478], [7.426, 7.683, 5.643], [5.099, 8.483, 10.092], [1.174, 8.254, 10.297], [9.85, 8.17, 16.718], [7.847, 3.415, 10.352], [0.003, 4.905, 6.19], [1.467, 10.311, 6.94], [2.9, 5.617, 5.985], [6.392, 8.9, 7.783], [5.436, 4.038, 6.069], [4.434, 3.886, 12.482], [3.216, 6.226, 12.288], [6.031, 0.447, 10.398], [0.161, 3.307, 6.037], [8.515, 2.015, 5.864], [5.823, 6.055, 12.254], [4.351, 2.44, 14.803], [2.808, 2.579, 10.093], [6.399, 3.046, 9.715], [7.937, 3.402, 13.412], [6.076, 1.549, 9.168], [7.073, 1.446, 6.295], [10.377, 5.223, 7.789], [4.625, 1.343, 8.493], [3.629, 8.592, 6.149], [8.63, 4.732, 9.741], [6.535, 8.962, 6.144], [9.963, 1.967, 6.567], [4.356, 5.309, 8.408], [2.597, 2.687, 16.933], [9.2, 5.596, 5.469], [4.887, 3.711, 14.033], [3.403, 0.031, 10.323], [4.823, 9.919, 10.823], [9.816, 10.092, 9.491], [1.372, 5.433, 5.517], [4.016, 4.548, 5.398], [2.956, 5.472, 7.61], [5.168, 4.098, 7.684], [2.117, 0.875, 8.014], [1.077, 4.581, 10.642], [3.246, 7.139, 5.577], [9.157, 5.873, 8.642], [7.544, 6.401, 15.528], [4.325, 7.51, 22.602], [0.687, 3.192, 15.077], [0.828, 10.324, 22.558], [6.04, 10.35, 18.372], [3.982, 3.467, 18.937], [0.827, 3.704, 21.068], [4.328, 8.956, 21.08], [6.552, 4.088, 14.17], [6.079, 5.119, 20.586], [0.713, 9.052, 15.326], [7.896, 6.268, 18.569], [4.308, 7.611, 14.33], [4.326, 3.704, 21.07], [9.275, 3.119, 16.821], [0.867, 2.959, 18.835], [6.079, 10.369, 20.596], [0.826, 5.07, 22.542], [7.824, 10.324, 22.557], [7.829, 5.071, 22.543], [2.577, 5.118, 20.587], [5.937, 4.974, 17.283], [2.478, 10.402, 17.646], [2.766, 1.76, 18.698], [7.824, 2.266, 22.598], [9.47, 9.797, 14.714], [7.824, 7.511, 22.601], [4.463, 8.921, 19.015], [6.076, 6.366, 22.173], [6.051, 6.373, 14.21], [4.325, 2.264, 22.601], [0.827, 8.958, 21.083], [0.727, 3.978, 16.993], [7.994, 4.726, 17.374], [2.577, 2.589, 20.785], [9.577, 7.843, 20.791], [7.827, 8.957, 21.082], [9.575, 10.37, 20.601], [3.984, 4.657, 17.324], [6.076, 7.843, 20.79], [2.576, 10.37, 20.598], [9.576, 6.365, 22.173], [9.575, 1.122, 22.182], [2.576, 6.366, 22.173], [2.202, 5.236, 16.309], [9.54, 7.453, 18.528], [0.827, 2.266, 22.597], [9.268, 1.819, 18.562], [6.076, 1.119, 22.18], [4.6, 1.091, 17.728], [3.384, 0.945, 15.844], [1.626, 0.331, 15.072], [8.139, 1.979, 14.054], [8.0, 3.535, 18.955], [1.174, 5.358, 13.653], [7.596, 0.945, 18.084], [9.576, 2.591, 20.787], [4.331, 10.322, 22.554], [6.206, 8.857, 17.062], [4.328, 5.07, 22.543], [10.058, 5.518, 17.552], [10.254, 0.754, 17.298], [0.872, 8.319, 19.0], [2.559, 6.51, 14.658], [9.577, 5.118, 20.585], [6.075, 2.59, 20.786], [7.825, 3.705, 21.068], [2.577, 7.844, 20.79], [3.802, 6.491, 18.092], [2.667, 8.403, 18.139], [2.576, 1.121, 22.18], [7.922, 8.75, 19.015], [0.827, 7.51, 22.602], [1.232, 6.538, 11.566], [1.278, 7.873, 13.84], [2.252, 7.927, 16.245], [1.211, 2.923, 12.564], [5.918, 7.086, 18.558], [9.843, 1.393, 15.277], [9.371, 4.221, 13.523], [4.575, 10.143, 14.972], [6.53, 8.439, 13.988], [7.916, 8.61, 15.726]]}, "structure_after_r2SCAN": {"cell_angstrom": [10.5, 10.5, 28.0], "elements": "O Si Si O Si Si O O O O O O O O Si Si O Si O O Si O Si O O O O O O O O O Si Si Si Si O Si O O O O O O O O O Si Si Si O O Si O Si Si Si O O Si O Si O O O O O O O O Si O O O O Hf O Hf Hf O O Hf O O Hf O O O O O O O O O Hf O O O O Hf Hf O Hf Hf Hf O O Hf O Hf O O Hf Hf Hf O Hf O Hf Hf O Hf O O O O O O O O O O O O Hf O O Hf O O Hf Hf O O Dy O O O Dy Gd O O O Gd", "tags": "0011110101001001111010101000011110000011100111111000010001011110000010012121122121112112222211121212122112222122222112121111111221211112222112121111111111", "positions_angstrom": [[3.792, 8.636, 7.785], [7.759, 6.128, 6.052], [9.84, 1.222, 9.6], [4.791, 9.61, 12.382], [0.163, 8.68, 9.148], [1.498, 3.11, 10.794], [2.529, 9.743, 5.856], [4.279, 5.212, 10.04], [0.84, 8.974, 7.659], [9.62, 7.355, 9.17], [9.82, 1.981, 8.187], [0.315, 0.647, 6.167], [0.555, 1.827, 10.451], [5.934, 2.507, 5.761], [5.158, 8.145, 8.526], [5.324, 9.041, 13.787], [7.785, 3.696, 11.873], [3.173, 1.234, 9.202], [4.764, 5.1, 14.711], [5.305, 6.587, 8.144], [0.839, 3.955, 13.531], [7.894, 6.068, 7.663], [4.689, 5.353, 11.61], [7.062, 10.428, 5.716], [8.543, 1.877, 10.304], [6.581, 5.103, 5.604], [7.075, 1.338, 7.913], [5.059, 8.904, 5.478], [7.426, 7.683, 5.643], [5.067, 8.492, 10.086], [1.244, 8.274, 10.243], [10.285, 8.269, 16.399], [7.902, 3.382, 10.315], [0.003, 4.905, 6.19], [1.467, 10.311, 6.94], [2.9, 5.617, 5.985], [6.392, 8.9, 7.783], [5.436, 4.038, 6.069], [4.747, 3.872, 12.358], [3.482, 6.197, 12.318], [6.043, 0.443, 10.382], [0.161, 3.307, 6.037], [8.515, 2.015, 5.864], [6.086, 6.051, 12.087], [4.784, 2.396, 14.598], [2.829, 2.649, 9.947], [6.41, 3.042, 9.762], [8.197, 3.299, 13.357], [6.08, 1.554, 9.167], [7.073, 1.446, 6.295], [10.377, 5.223, 7.789], [4.625, 1.343, 8.493], [3.629, 8.592, 6.149], [8.644, 4.698, 9.686], [6.535, 8.962, 6.144], [9.963, 1.967, 6.567], [4.356, 5.309, 8.408], [3.086, 2.753, 16.683], [9.2, 5.596, 5.469], [5.248, 3.712, 13.89], [3.403, 0.085, 10.35], [4.826, 9.937, 10.809], [9.874, 10.098, 9.521], [1.372, 5.433, 5.517], [4.016, 4.548, 5.398], [2.956, 5.472, 7.61], [5.168, 4.098, 7.684], [2.117, 0.875, 8.014], [1.126, 4.662, 10.603], [3.246, 7.139, 5.577], [9.157, 5.873, 8.642], [8.039, 6.466, 15.168], [4.825, 7.633, 22.259], [1.244, 3.235, 14.915], [1.327, 10.447, 22.214], [6.549, 10.424, 18.058], [4.507, 3.584, 18.63], [1.327, 3.827, 20.724], [4.827, 9.079, 20.737], [6.89, 4.109, 14.091], [6.579, 5.242, 20.242], [1.149, 9.14, 15.033], [8.386, 6.384, 18.23], [4.707, 7.578, 14.277], [4.826, 3.826, 20.726], [9.752, 3.227, 16.541], [1.34, 3.05, 18.569], [6.579, 10.492, 20.252], [1.326, 5.193, 22.199], [8.324, 10.446, 22.213], [8.329, 5.194, 22.199], [3.077, 5.241, 20.243], [6.42, 5.114, 16.952], [2.948, 10.49, 17.374], [3.312, 1.859, 18.427], [8.324, 2.389, 22.255], [9.957, 9.872, 14.33], [8.324, 7.634, 22.258], [4.956, 9.029, 18.694], [6.576, 6.489, 21.829], [6.432, 6.374, 14.021], [4.825, 2.387, 22.257], [1.327, 9.08, 20.739], [1.202, 4.05, 16.771], [8.483, 4.835, 17.063], [3.077, 2.712, 20.442], [10.077, 7.966, 20.447], [8.326, 9.08, 20.738], [10.075, 10.493, 20.257], [4.47, 4.78, 17.034], [6.576, 7.966, 20.446], [3.076, 10.493, 20.255], [10.076, 6.487, 21.829], [10.075, 1.245, 21.838], [3.076, 6.488, 21.829], [2.64, 5.323, 16.124], [10.024, 7.556, 18.204], [1.326, 2.389, 22.254], [9.731, 1.921, 18.243], [6.576, 1.241, 21.836], [5.079, 1.164, 17.529], [3.77, 0.973, 15.622], [2.074, 0.388, 14.776], [8.277, 1.851, 13.965], [8.477, 3.645, 18.638], [1.341, 5.467, 13.564], [8.073, 1.052, 17.761], [10.076, 2.714, 20.443], [4.83, 10.445, 22.211], [6.7, 8.916, 16.76], [4.828, 5.192, 22.199], [10.529, 5.624, 17.245], [10.698, 0.85, 16.966], [1.352, 8.421, 18.675], [2.911, 6.545, 14.472], [10.077, 5.241, 20.242], [6.575, 2.713, 20.443], [8.325, 3.828, 20.724], [3.077, 7.967, 20.447], [4.295, 6.615, 17.77], [3.152, 8.49, 17.847], [3.076, 1.244, 21.837], [8.398, 8.867, 18.698], [1.326, 7.633, 22.258], [1.509, 6.608, 11.503], [1.704, 7.926, 13.582], [2.64, 8.006, 15.994], [1.524, 2.97, 12.445], [6.413, 7.19, 18.25], [10.251, 1.488, 14.94], [9.694, 3.975, 13.545], [5.001, 10.117, 14.914], [6.848, 8.439, 13.672], [8.358, 8.706, 15.337]]}, "notes_on_the_results": {"known_limit": "Where our DFT code holds a lanthanide's 4f shell in the core, it uses pslibrary's PAW files with an added f projector. That projector was set by agreement with VASP, so a repeat in VASP isn't wholly independent. "}, "run_times": ["melt and quench of 2 cells with the learned potential PET-MAD, 64 runs (154 atoms): 1,922 to 4,210 s each on 4 vCPUs (AMD EPYC, Intel Xeon).", "r²SCAN relaxation in VASP, 128 runs (154 atoms): 624 to 10,352 s each on 16 vCPUs (AMD EPYC, Intel Xeon).", "HSE06 single point in VASP, 4 runs (154 atoms): 999 to 1,909 s each on 16 vCPUs (AMD EPYC, Intel Xeon)."]}